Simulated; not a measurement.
{"formula": "Fr2AmO4", "space_group": "I4/mmm", "property": "band gap", "method": {"name": "HSE06, without phonons or spin–orbit coupling", "program": "our DFT code", "known_error": "We have no test on such magnets, and in our tests on four magnetic dioxides of actinides HSE06 missed the measured gap by 0.3 eV on average."}, "notes": ["Whether the gap is direct is judged in the zone of the magnetic cell, which is twice as large as the crystal's primitive cell and folds its bands.", "With americium this gap may depend on the code: in our one test, of its diiodide, VASP's was 0.4 eV narrower than our DFT code's.", "Spin–orbit coupling, which is left out, splits a partly filled f shell, and may change this gap markedly.", "The remaining notes are on the crystal's structure and ground state.", "Rough estimates, from structures that learned potentials relaxed, put some other structures of this formula higher, and DFT didn't calculate them.", "Nearly all the compounds of Am and Fr from which the hull is built are copies of like elements' compounds, so a missing competing phase is likelier than usual.", "A partly filled 5f shell has several states in r²SCAN, and a calculation can end in one that is up to 0.1 eV per atom above the lowest, with another gap and another ranking of the magnetic orders. In our tests against measurement, r²SCAN bound trivalent americium too weakly, by about 0.8 eV for each Am atom, and tetravalent by 0.4. So it can make americium divalent where it really isn't.", "The ground state's moments on americium are the spins alone, without the orbital moments that spin–orbit coupling brings. In trivalent americium, the usual kind, the orbital moment cancels the spin, so americium may really have no moment.", "r²SCAN puts the filled 5f levels of americium too high and the empty ones too low, so the real gap may be much wider than r²SCAN's, as it was by 1.5 to 2 eV in our tests of three dioxides.", "r²SCAN can choose the wrong magnetic order, or give one to a crystal that really has none."], "caution": "The crystal's structure or ground state is in some doubt; see the notes after the results.", "structure": {"cell": {"a": 4.428, "c": 15.329}, "sites": [["Fr", "4e", 0, 0, 0.3496], ["Am", "2a", 0, 0, 0], ["O", "4c", 0, 0.5, 0], ["O", "4e", 0, 0, 0.1217]], "relaxed_in": "r²SCAN", "starting_structure": "a guess, made by putting other elements into another crystal's structure, with its cell estimated from like compounds, by learned potentials and a fit to DFT's volumes"}, "values": {"band_gap_eV": 1.66, "gap_type": "indirect", "least_direct_gap_eV": 1.79, "band_gap_with_spin_orbit_eV": null}, "ground_state": {"method": "r²SCAN", "program": "our DFT code", "energy_above_hull_meV_per_atom": 0, "band_gap_eV": 0.4, "band_gap_with_spin_orbit_eV": 0.39, "magnetic_order": "antiferromagnetic", "kind_of_order_is_decided_in_this_method": false}, "notes_on_the_results": {"notes": ["HSE06 with spin–orbit coupling isn't set up here for magnets. The change that the coupling makes in r²SCAN would leave a gap of 1.65 eV, but what it does to this partly filled shell there needn't hold in HSE06.", "The remaining notes are on the crystal's structure and ground state.", "The magnetic order is undecided, since the states that were compared may fill their orbitals differently."]}, "run_times": {"this_property": ["Our DFT code, HSE06 single point with band energies (14 atoms, 25 k-points, bands at 6 k-points, spin-polarised): 9.5 min on 32 vCPUs (Intel Xeon).", "Our DFT code, PBEsol+U single point, 6 runs (14 atoms, 12 k-points, spin-polarised): 28 to 41 s each on 4 vCPUs (Intel Xeon), summing to 3.4 min.", "Our DFT code, PBEsol+U search for the lowest filling of the orbitals (14 atoms, 12 k-points, spin-polarised, light settings): 3.0 min on 4 vCPUs (Intel Xeon).", "Our DFT code, HSE06 single point (14 atoms, 25 k-points, spin-polarised): 6.6 min on 16 vCPUs (Intel Xeon).", "Together these used 7.2 vCPU-hours."]}}